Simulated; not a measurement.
{"formula": "C11H10N2O2", "space_group": "Cc", "property": "relaxed structure and formation energy", "method": {"name": "r²SCAN+rVV10", "program": "dft", "known_error": "On molecular and organic crystals with hydrogen in our tests, none with a Hubbard U, it put 14 formation energies 0.1 eV per atom below their measured enthalpies, and made volumes 5% too small, on average. Its competing phases and elements may have used any of our builds. Put on one zero, their energies agreed within 0.13 meV per atom in nine of ten, but about one magnetic run in fifty ended in another state."}, "notes": ["The hull is built from a list of measured and predicted phases of these elements, in the same method. Most of those were relaxed by a learned potential and then loosely by DFT, which in a few left the potential's cell as it was.", "The formation energy leaves out zero-point energy, which matters with so much hydrogen.", "The cohesive energy is relative to free atoms, and not to free molecules.", "An organic compound can lie far above the hull and still keep, since its bonds change only over high barriers.", "The groups are judged by their atoms' distances, and leave out bonds to metals.", "A label such as C1 counts that element's sites, in the structure's order.", "The formation energy is relative to graphite, H₂ molecules, O₂ molecules and N₂ molecules.", "Our list of phases has no other structure of this formula, so none was compared.", "In a crystal of molecules, the gap in r²SCAN+rVV10 was typically 35 to 45% narrower than by G₀W₀ in our tests."], "values": {"formation_energy_eV_per_atom": -0.12, "energy_above_hull_meV_per_atom": 258, "cohesive_energy_eV_per_atom": 5.06, "band_gap_eV": 3.26, "gap_is_direct": false, "least_direct_gap_eV": 3.29, "density_g_per_cm3": 1.44, "volume_Å3_per_atom": 9.33, "magnetic_order": "none", "covalent_groups_of_non_metals_per_formula_unit": {"C11H10N2O2": 1}, "dimensions_of_bonding": 0, "is_polar": true, "nearest_neighbours_Å": {"C–H": 1.08, "C–N": 1.33, "C–O": 1.35}, "neighbours": {"C1": "2 N at 1.33 Å and 1 O at 1.35 Å", "C2": "3 H at 1.09 Å and 1 O at 1.43 Å", "C3, C7, C8, C10 and C11": "1 H at 1.08 Å and 2 C at 1.38 to 1.40 Å (C–C–C 116 to 122°)", "C4 and C5": "1 H at 1.09 Å, 1 N at 1.33 to 1.34 Å and 1 C at 1.38 to 1.39 Å (N–C–C 122 to 123°)", "C6 and C9": "2 C at 1.38 to 1.40 Å and 1 O at 1.36 to 1.39 Å", "H1, H2, H3, H4, H5, H6, H7, H8, H9 and H10": "1 C at 1.08 to 1.09 Å", "O1 and O2": "2 C at 1.35 to 1.43 Å (117° apart)", "N1 and N2": "2 C at 1.33 to 1.34 Å (115° apart)"}, "lowest_mixture_of_other_formulas": [{"formula": "NH3·H2O", "space_group": "Pbca", "share_of_atoms": 0.56, "formation_energy_eV_per_atom": -0.675}, {"formula": "C", "share_of_atoms": 0.44}], "energy_above_that_mixture_meV_per_atom": 258}, "structure": {"cell": {"a": 8.408, "b": 18.766, "c": 6.94, "beta": 121.6}, "sites": [["C", "4a", 0, 0.0278, 0], ["C", "4a", -0.0133, 0.2083, 0.3874], ["C", "4a", 0.147, 0.4785, 0.3865], ["C", "4a", 0.2524, 0.4605, 0.9226], ["C", "4a", 0.2359, 0.4142, 0.4102], ["C", "4a", 0.2732, 0.0933, 0.1162], ["C", "4a", 0.3081, 0.1246, 0.9621], ["C", "4a", 0.3326, 0.123, 0.3265], ["C", "4a", 0.4021, 0.1899, 0.0177], ["C", "4a", 0.4263, 0.1877, 0.3785], ["C", "4a", 0.4607, 0.222, 0.226], ["H", "4a", -0.0192, 0.1922, 0.2333], ["H", "4a", 0.0307, 0.2269, 0.7706], ["H", "4a", 0.0034, 0.4812, 0.3426], ["H", "4a", 0.1297, 0.2034, 0.5307], ["H", "4a", 0.1923, 0.4078, 0.9057], ["H", "4a", 0.1635, 0.3638, 0.384], ["H", "4a", 0.2547, 0.1006, 0.7973], ["H", "4a", 0.302, 0.0964, 0.442], ["H", "4a", 0.3943, 0.3253, 0.9143], ["H", "4a", 0.4729, 0.2123, 0.5406], ["O", "4a", 0.1814, 0.0278, 0.0597], ["O", "4a", 0.4262, 0.219, 0.8557], ["N", "4a", 0.4306, 0.4627, 0.9804], ["N", "4a", 0.4137, 0.4102, 0.4662]], "relaxed_in": "r²SCAN+rVV10", "before_relaxation": {"source": "a measured one from the Crystallography Open Database", "space_group": "Cc", "cell": {"a": 8.812, "b": 18.215, "c": 7.209, "beta": 119.38}, "sites": [["C", "4a", 0, 0.0291, 0], ["C", "4a", 0.0117, 0.2161, 0.4086], ["C", "4a", 0.1651, 0.469, 0.369], ["C", "4a", 0.2554, 0.4669, 0.9054], ["C", "4a", 0.2575, 0.4059, 0.4034], ["C", "4a", 0.2683, 0.0903, 0.1223], ["C", "4a", 0.307, 0.1213, 0.9773], ["C", "4a", 0.3268, 0.1198, 0.3218], ["C", "4a", 0.4039, 0.1857, 0.0298], ["C", "4a", 0.4216, 0.1833, 0.3702], ["C", "4a", 0.4617, 0.2173, 0.2278], ["H", "4a", 0.0178, 0.2014, 0.2844], ["H", "4a", 0.0262, 0.2395, 0.7645], ["H", "4a", 0.0463, 0.4686, 0.323], ["H", "4a", 0.127, 0.2177, 0.529], ["H", "4a", 0.1948, 0.423, 0.8816], ["H", "4a", 0.1997, 0.3613, 0.3804], ["H", "4a", 0.2689, 0.0995, 0.8451], ["H", "4a", 0.3027, 0.0973, 0.4204], ["H", "4a", 0.4427, 0.3187, 0.9351], ["H", "4a", 0.4605, 0.2045, 0.5034], ["O", "4a", 0.1735, 0.0243, 0.0675], ["O", "4a", 0.4339, 0.2132, 0.8746], ["N", "4a", 0.4255, 0.4638, 0.9731], ["N", "4a", 0.4288, 0.4054, 0.4693]]}}, "measured": ["Measured at an unlisted temperature: a = 8.812 Å, b = 18.215 Å, c = 7.209 Å and β = 119.38° (Nasir et al., Acta Crystallographica E, 2010; COD 2226929). The relaxed volume is 7.5% smaller. In the measured cell, the relaxed fractional coordinates put every atom but H within 0.29 Å of its measured place, and every H within 0.50 Å. A measured place of H is often rough, above all where it was found with X-rays, which hardly see H and put it too near the atom that it is bonded to."], "notes_on_the_results": {"notes": ["DFT reaches this structure both by itself and after a learned potential has taken the relaxation's first steps. No distortion of lower symmetry was looked for, except any that an order of spins or orbitals brings, so the crystal may be unstable against one.", "Its volume ends 7% smaller than in the measured structure from which it began. The calculation leaves out thermal and zero-point expansion.", "The strongest bonds, judged by their lengths, form separate C₁₁H₁₀O₂N₂ groups, and the shortest contact between those is H–H at 2.22 Å. Between atoms other than H it is C–N at 3.34 Å.", "No moments survive from a start with parallel spins.", "The band gap is indirect, from a point near k = (0.27, 0, 0.33) to Γ. The least direct gap lies at a point near k = (0, 0.5, 0). Here k is in the reciprocal axes of the conventional cell."]}, "run_times": {"relaxation_and_ground_state": ["The learned potential PET-MAD, first guess at the structure, which DFT may not use (50 atoms): 33 s on 4 vCPUs (Intel Xeon).", "r²SCAN+rVV10 single point, 2 runs (50 atoms, 20 k-points, spin-polarised): 13 to 22 s each on 16 vCPUs (Intel Xeon).", "r²SCAN+rVV10 relaxation, 5 runs (50 atoms): from 9 s (20 k-points, 2 steps) to 35 s (20 k-points, 14 steps) on 16 vCPUs (Intel Xeon), summing to 1.8 min.", "r²SCAN+rVV10 single point with band energies, 2 runs (50 atoms, 20 k-points): 16 s (bands at 25 k-points) and 35 s (bands at 68 k-points) on 16 vCPUs (Intel Xeon).", "Together these used 54 vCPU-minutes."]}}